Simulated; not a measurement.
{"formula": "Y3Mn3S8", "space_group": "R-3m", "property": "Bader charges", "method": {"name": "r²SCAN, with Bader's analysis of the density", "program": "our DFT code", "known_error": "In our tests on over 100 crystals, our DFT code's and VASP's mean charges of an element differed by 0.01 e in the median, and by about 0.3 e at most, in perchlorates, where our DFT code's match a calculation with all the electrons."}, "notes": ["Sites are numbered by element in the order of the structure's list, and are given only where an element's atoms differ by 0.05 e or more.", "A Bader charge is not an oxidation state: in a salt it's usually smaller, and in an alloy it also counts how the atoms share the space.", "Our own script averages the atoms' charges, and gives any maximum of the density on a bond between two like atoms of a non-metal or metalloid to those atoms.", "Electrons between the atoms, as in an electride, count as an atom's unless the density has a maximum there.", "The remaining notes are on the crystal's structure and ground state.", "Without a U, r²SCAN can turn an insulating sulfide or selenide with moments into a metal, as r²SCAN did GaV₄S₈ in our tests, though most such metals had no gap in HSE06 either.", "r²SCAN can give a metal moments that are too large, or that the real one lacks, and can choose the wrong order."], "caution": "The crystal's structure or ground state is in some doubt; see the notes after the results.", "structure": {"cell": {"a": 7.751, "c": 18.609}, "sites": [["Y", "9d", 0.5, 0, 0.5], ["Mn", "3a", 0, 0, 0], ["Mn", "6c", 0, 0, 0.3764], ["S", "6c", 0, 0, 0.2473], ["S", "18h", 0.1574, 0.8426, 0.0783]], "relaxed_in": "r²SCAN", "starting_structure": "a calculated one from the Alexandria database"}, "values": {"mean_charges_e": {"Y": 2.03, "Mn": 1.31, "S": -1.25}, "charges_of_unlike_sites_e": {"Mn1": 1.36, "Mn2": 1.29, "S1": -1.32, "S2": -1.23}, "mean_basin_volumes_Å3": {"Y": 14.1, "Mn": 13.6, "S": 29.9}}, "ground_state": {"method": "r²SCAN", "program": "our DFT code", "energy_above_hull_meV_per_atom": 67, "magnetic_order": "ferromagnetic", "kind_of_order_is_decided_in_this_method": false}, "notes_on_the_results": {"notes": ["The remaining notes are on the crystal's structure and ground state.", "The magnetic order is undecided, since the lowest states are too close to rank with confidence."]}, "run_times": {"this_property": ["Our DFT code, r²SCAN single point with Bader charges (14 atoms, 400 k-points, spin-polarised): 42 s on 16 vCPUs (Intel Xeon)."]}}